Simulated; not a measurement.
{"formula": "Mg5CuZn", "space_group": "P4/mmm", "property": "plasma frequency and Fermi velocity", "method": {"name": "r²SCAN", "program": "The DFT code and BoltzTraP2 26.3.1", "known_error": "In our tests on 28 metals, its plasma frequencies missed the measured ones by 13% in the median and were mostly too high, most of all in the magnets Fe and FeSn, at 1.7 and 2.6 times the measured."}, "notes": ["BoltzTraP2 interpolated the bands from 360 irreducible k-points. The sums over the Fermi surface are at 300 K, without spin–orbit coupling. The plasma frequency is Drude's, unscreened. All electrons are taken to have one mean free path λ, which isn't calculated. Correlations that make electrons heavier are left out."], "structure": {"cell": {"a": 4.494, "c": 6.821}, "sites": [["Mg", "1a", 0, 0, 0], ["Mg", "4i", 0, 0.5, 0.2844], ["Cu", "1b", 0, 0, 0.5], ["Zn", "1c", 0.5, 0.5, 0]], "relaxed_in": "r²SCAN", "starting_structure": "a calculated one from the Alexandria database"}, "values": {"plasma_frequency_eV": 6.95, "rms_fermi_velocity_1e5_m_per_s": 10.4, "resistivity_times_mean_free_path_1e-16_ohm_m2": 11.0, "lowest_plasma_frequency_eV": 6.66, "highest_plasma_frequency_eV": 7.09, "resistivity_times_mean_free_path_along_best_axis_1e-16_ohm_m2": 10.6, "resistivity_times_mean_free_path_along_worst_axis_1e-16_ohm_m2": 11.9}, "ground_state": {"method": "r²SCAN", "program": "dft", "energy_above_hull_meV_per_atom": 85, "magnetic_order": "none"}, "notes_on_the_results": {"notes": ["The plasma frequency is 7.09 eV in the ab plane and 6.66 along c, with a root mean square of 6.95. On their own k-mesh, these sums have 0.34 states per eV and atom at the Fermi level.", "The resistivity times λ is 10.6 × 10⁻¹⁶ Ω m² in the ab plane and 11.9 along c, with a harmonic mean of 11.0."]}, "run_times": {"this_property": ["r²SCAN single point with band energies, 2 runs (7 atoms, 288 k-points): 8 s (bands at 65 k-points) and 9 s (bands at 147 k-points) on 4 vCPUs (AMD EPYC).", "r²SCAN single point with band energies, 3 runs (7 atoms, 288 k-points): from 6 s (bands at 360 k-points) to 9 s (bands at 320 k-points) on 16 vCPUs (AMD EPYC), summing to 23 s.", "BoltzTraP2, band interpolation and Boltzmann transport, 3 runs (7 atoms): from 15 s (5 bands, 65 irreducible k-points) to 18 s (6 bands, 360 irreducible k-points) on 4 vCPUs (Intel Xeon), summing to 51 s.", "Together these used 11 vCPU-minutes."]}}